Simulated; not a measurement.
{"formula": "BaPdO2", "space_group": "Cmcm", "property": "relaxed structure and formation energy", "method": {"name": "r²SCAN", "program": "dft", "known_error": "On oxides and halides in our tests, it missed measured formation enthalpies by 0.07 eV per atom and volumes by 1% on average. Its competing phases and elements may have used any of our builds. Put on one zero, their energies agreed within 0.13 meV per atom in nine of ten, but about one magnetic run in fifty ended in another state."}, "notes": ["A learned potential took the relaxation's first steps, and DFT finished it. No distortion of lower symmetry was looked for, except any that an order of spins or orbitals brings, so the crystal may be unstable against one.", "The hull is built from a list of measured and predicted phases of these elements, in the same method. Most of those were relaxed by a learned potential and then loosely by DFT, which in a few left the potential's cell as it was.", "In our tests the cohesive energies of 22 transition metals missed by 0.4 eV per atom on average, and a compound carries its elements' errors in proportion.", "The formation energy is relative to bcc Ba, fcc Pd (ferromagnetic in r²SCAN, unlike the real metal; the moments lower that metal by about 10 meV per Pd atom) and O₂ molecules.", "In our tests on compounds of Rh, Ir, Pd, Pt or Au with oxygen or a halogen, the gap in r²SCAN was typically 30 to 50% narrower than HSE06's, which may itself be too wide."], "values": {"formation_energy_eV_per_atom": -1.804, "energy_above_hull_meV_per_atom": 21, "cohesive_energy_eV_per_atom": 4.76, "band_gap_eV": 1.91, "gap_is_direct": false, "least_direct_gap_eV": 2.26, "density_g_per_cm3": 6.02, "volume_Å3_per_atom": 19.0, "magnetic_order": "none", "dimensions_of_bonding": 3, "is_polar": false, "nearest_neighbours_Å": {"Pd–O": 2.04, "Ba–O": 2.6}, "neighbours": {"Ba": "6 O (2 at 2.60 and 4 at 2.79 Å)", "Pd": "4 O at 2.04 Å [PdO₄ square, angles 85 to 100°]", "O": "2 Pd at 2.04 Å (95° apart) and 3 Ba (1 at 2.60 and 2 at 2.79 Å)"}, "shortest_distances_of_other_pairs_Å": {"Pd–Pd": 3.0, "Ba–Pd": 3.15}, "lowest_mixture_of_other_formulas": [{"formula": "Ba4Pd3O9", "space_group": "P1", "share_of_atoms": 0.667, "formation_energy_eV_per_atom": -1.891, "structure_is_by_analogy": true}, {"formula": "Ba2PdO3", "space_group": "Immm", "share_of_atoms": 0.25, "formation_energy_eV_per_atom": -2.196, "structure_is_from": "the Materials Project"}, {"formula": "Pd", "share_of_atoms": 0.083}], "energy_above_that_mixture_meV_per_atom": 6}, "structure": {"cell": {"a": 4.553, "b": 11.133, "c": 5.998}, "sites": [["Ba", "4c", 0, 0.1889, 0.25], ["Pd", "4c", 0, 0.4938, 0.25], ["O", "8f", 0, 0.376, 0.5103]], "relaxed_in": "r²SCAN", "before_relaxation": {"source": "a calculated one, made by putting other elements into a structure from the Materials Project or the Crystallography Open Database and relaxing it with the learned potential PET-OMat", "space_group": "Cmcm", "cell": {"a": 4.661, "b": 11.25, "c": 6.02}, "sites": [["Ba", "4c", 0, 0.188, 0.25], ["Pd", "4c", 0, 0.4942, 0.25], ["O", "8f", 0, 0.3756, 0.5097]]}}, "notes_on_the_results": {"notes": ["Through its 6 O, Ba shares edges with 6 Ba and 3 Pd, and corners with 6 Pd. Through its 4 O, Pd shares edges with 3 Ba and 2 Pd, and corners with 6 Ba.", "The crystal lies 21 meV per atom above another structure of this formula, one from our own calculations in space group Pnma. That structure has a formation energy of −1.825 eV per atom and 18.8 Å³ per atom, and is listed with 16 atoms in its primitive cell. On its own mesh of k-points, that structure's gap is 1.9 eV in r²SCAN.", "No moments survive from a start with parallel spins.", "The band gap is indirect, from a point near k = (0.4, 0, 0) to the zone-boundary point k = (0, 0, 0.5). The least direct gap lies at a point near k = (0, 0.22, 0.33). Here k is in the reciprocal axes of the conventional cell."]}, "run_times": {"relaxation_and_ground_state": ["r²SCAN single point, 2 runs (8 atoms): 9 s (72 k-points, spin-polarised) and 12 s (300 k-points) on 4 vCPUs (AMD EPYC).", "r²SCAN relaxation (8 atoms, 72 k-points, 5 steps): 10 s on 4 vCPUs (AMD EPYC).", "r²SCAN single point with band energies, 2 runs (8 atoms, 72 k-points): 11 s (bands at 30 k-points) and 17 s (bands at 85 k-points) on 4 vCPUs (AMD EPYC).", "Together these used 3.9 vCPU-minutes."]}}